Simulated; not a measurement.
{"formula": "Na2BO2(OH)", "space_group": "Pnma", "property": "orbital make-up of the electronic states", "method": {"name": "r²SCAN, with Löwdin's projections of the states", "program": "our DFT code", "known_error": "In our tests on 61 crystals, our DFT code and VASP agreed within 0.05 eV on a centre and 1 point on a share nine times in ten, but another choice of orbitals often changes a share by 10 to 60% of itself, and typically moves a centre by 0.1 eV, or by 0.3 for an early metal's d and 0.7 for a metal's p."}, "notes": ["Our DFT code projects the states on free atoms' orbitals, made orthogonal by Löwdin's method, and our own script averages over energy, so counts and shares are approximate.", "A shell's centre is the mean energy of the middle 80% of its filled states, over all its element's atoms, and its marks are the means around their 10% and 90% points. Its count includes its share of the bonds, so a formally empty shell has one too.", "What a shell has below the lowest energy that is counted, as in the 2s bands of N, O and F, is left out, so its count can be short.", "Energies are from the valence-band top, and states are counted down to −12 eV. A shell may have gaps between its marks, so its centre is a mean and needn't be a level. Weight in a distant band can pull a mark far out, and the centre too.", "The shares of the highest filled and the lowest empty state are means over any states that are degenerate with them. Those within 0.3 eV can differ, since a flatter band nearby can outweigh that state.", "The remaining notes are on the crystal's structure and ground state.", "The gap in r²SCAN is typically 20 to 30% too narrow, by our tests."], "caution": "Some of these results are doubtful; see the notes after them.", "structure": {"cell": {"a": 8.583, "b": 3.459, "c": 9.826}, "sites": [["Na", "4c", 0.0704, 0.25, 0.1038], ["Na", "4c", 0.1732, 0.25, 0.4457], ["H", "4c", 0.4018, 0.25, 0.7713], ["B", "4c", 0.1366, 0.25, 0.7403], ["O", "4c", 0.1286, 0.25, 0.8782], ["O", "4c", 0.2698, 0.25, 0.6664], ["O", "4c", 0.4943, 0.25, 0.8373]], "relaxed_in": "r²SCAN", "starting_structure": "a measured one from the Crystallography Open Database"}, "values": {"filled_shells": {"H 1s": {"electrons_per_atom": 0.4, "centre_eV": -6.79, "lower_mark_eV": -7.9, "upper_mark_eV": -3.5}, "B 2p": {"electrons_per_atom": 1.1, "centre_eV": -3.97, "lower_mark_eV": -6.2, "upper_mark_eV": -2.6}, "O 2p": {"electrons_per_atom": 5.1, "centre_eV": -2.52, "lower_mark_eV": -5.9, "upper_mark_eV": -0.4}}, "shares_within_0.3_eV_of_the_valence_band_top_percent": {"O 2p": 98, "the rest": 2}, "shares_within_0.3_eV_of_the_conduction_band_bottom_percent": {"O 2p": 2, "H 1s": 1, "the rest": 96}, "shares_of_the_highest_filled_state_percent": {"O 2p": 98, "the rest": 1}, "shares_of_the_lowest_empty_state_percent": {"H 1s": 1, "the rest": 98}}, "ground_state": {"method": "r²SCAN", "program": "our DFT code", "energy_above_hull_meV_per_atom": 0, "magnetic_order": "none"}, "notes_on_the_results": {"notes": ["The rest of the states lies in shells that aren't named, such as most elements' outer s, or in no orbital, as between the atoms. At the conduction-band bottom it is so large that the named shells are a poor description. Most metals' empty p shells aren't projected on, so their neighbours' counts and shares take in part of that weight."]}, "run_times": {"this_property": ["Our DFT code, r²SCAN single point with density of states (28 atoms, 63 k-points, 672-point k-mesh for the density of states): 27 s on 16 vCPUs (AMD EPYC)."]}}